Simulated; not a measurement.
{"formula": "Cu2V2O7", "space_group": "Fdd2", "property": "dielectric response", "method": {"name": "PBEsol+U (U = 7 eV on Cu and 2.4 eV on V) perturbation theory, at 0 K, in its magnetic order", "program": "dft", "known_error": "In our tests of PBEsol on magnetic insulators, nearly all with a U, the electronic permittivity was typically 17% above the measured one (17 crystals, whose mean errors ran from 5 to 40%), and the static one typically 15% off, mostly too high, and at worst by about 43% (19, many measured at room temperature)."}, "notes": ["The indices and the reflectance, at normal incidence, hold well below the gap and above the vibrations, and the polarisability is by Clausius and Mossotti's relation. A single permittivity is a mean over directions, and the single index and the reflectance follow from the mean electronic permittivity. The principal indices are listed lowest first, and the birefringence is their spread.", "Tensors have x along a and y in the plane of a and b, and a Born tensor is that of the atom at its site's listed position, with a row for each direction of the field. An element's sites are numbered in the structure's order.", "The listed frequencies are harmonic, at Γ and transverse, with each degenerate set given once. Stability away from Γ wasn't calculated.", "The static permittivity is for a cell that keeps its shape, so it leaves out any part from a piezoelectric strain.", "The remaining notes are on the crystal's structure and ground state.", "A real form can lie above another if it is made at high pressure or temperature. DFT can also misrank two forms, as r²SCAN puts rutile above anatase, and hcp Co above bcc.", "r²SCAN can choose the wrong magnetic order, or give one to a crystal that really has none."], "caution": "The crystal's structure or ground state is in some doubt; see the notes after the results.", "values": {"static_permittivity": 14.2, "electronic_permittivity": 5.18, "ionic_permittivity": 9.03, "refractive_index": 2.28, "principal_refractive_indices": [2.196, 2.253, 2.374], "birefringence": 0.178, "reflectance_below_the_gap": 0.152, "electronic_polarisability_Å3_per_formula_unit": 19.7, "static_permittivity_tensor": [[19.1, 0, 0], [0, 10.7, 0], [0, 0, 12.7]], "electronic_permittivity_tensor": [[4.82, 0, 0], [0, 5.08, 0], [0, 0, 5.64]], "born_charges_e": [{"site": "Cu", "mean": 2.51, "tensor": [[2.17, -0.73, -0.09], [-0.57, 2.42, 0.1], [-0.14, 0.16, 2.94]]}, {"site": "V", "mean": 4.59, "tensor": [[4.59, -1.04, 0.12], [-0.03, 4.64, 0.13], [0.63, -0.3, 4.53]]}, {"site": "O1", "mean": -2.36, "tensor": [[-4.18, -2.99, 0], [-2.27, -2.3, 0], [0, 0, -0.61]]}, {"site": "O2", "mean": -1.69, "tensor": [[-2.13, -1.34, -0.32], [-1.44, -2.31, -0.18], [-0.19, -0.1, -0.63]]}, {"site": "O3", "mean": -2.24, "tensor": [[-1.46, 0.88, -0.75], [0.77, -2.13, 1.27], [-0.38, 1.51, -3.13]]}, {"site": "O4", "mean": -1.99, "tensor": [[-1.09, 0.28, 0.34], [0.53, -1.46, -1.27], [0.75, -1.26, -3.41]]}], "infrared_active_frequencies_cm-1": [38, 49, 56, 67, 75, 89, 97, 108, 114, 144, 156, 163, 170, 174, 201, 231, 236, 247, 266, 282, 284, 310, 321, 333, 342, 351, 352, 369, 377, 388, 407, 422, 441, 446, 506, 529, 681, 719, 730, 770, 790, 847, 853, 886, 925, 932, 994], "permittivity_that_each_adds": [3.17, 0.97, 0.0, 0.64, 0.11, 0.02, 0.0, 0.04, 0.03, 0.09, 0.0, 0.0, 0.02, 0.06, 0.23, 0.02, 0.43, 0.32, 0.02, 0.0, 0.07, 0.05, 0.0, 0.03, 0.01, 0.05, 0.0, 0.02, 0.12, 0.0, 0.01, 0.0, 0.12, 0.02, 0.07, 0.04, 0.46, 0.41, 0.7, 0.27, 0.0, 0.1, 0.09, 0.06, 0.02, 0.13, 0.01], "other_optical_frequencies_cm-1": [61, 108, 140, 180, 195, 210, 279, 292, 322, 345, 410, 483, 547, 764, 850, 925], "highest_polar_longitudinal_frequency_cm-1": 999}, "measured": ["Measured on Cu2V2O7 (β, C2/c): refractive index 2.055 (at 589 nm)."], "structure": {"cell": {"a": 8.592, "b": 20.521, "c": 6.371}, "sites": [["Cu", "16b", 0.1185, 0.0851, 0], ["V", "16b", 0.0957, 0.3002, 0.7309], ["O", "8a", 0, 0, 0.3986], ["O", "16b", 0.0563, 0.248, 0.2714], ["O", "16b", 0.0586, 0.3563, 0.5279], ["O", "16b", 0.0988, 0.0883, 0.7035]], "relaxed_in": "r²SCAN", "starting_structure": "a measured one from the Crystallography Open Database"}, "ground_state": {"method": "r²SCAN", "program": "dft", "energy_above_hull_meV_per_atom": 8, "magnetic_order": "antiferromagnetic"}, "notes_on_the_results": {"notes": ["Perturbation theory here doesn't take r²SCAN with spin, so the crystal was relaxed again in PBEsol+U, with a U of 7 eV on Cu and 2.4 eV on V. These results are for that crystal, and the structure that is given is the one from which it began. The new cell is 1.0% larger, and its gap on the k-mesh is 1.85 eV.", "Of the 9.03 that the ions add to the mean permittivity, 3.17 comes from the vibration at 38 cm⁻¹ (kinetic energy 45% O, 40% Cu and 15% V) and 0.97 from that at 49 cm⁻¹ (90% Cu). The polar vibrations' mean frequency, weighted by what each adds and taken over inverse squares, is 56 cm⁻¹.", "The lowest optical vibration's kinetic energy is 45% O, 40% Cu and 15% V, and the highest one's 79% O and 20% V.", "The remaining notes are on the crystal's structure and ground state.", "The crystal lies 8 meV per atom above another structure of this formula, a measured one (COD 9009357) in space group C2/c.", "Without a U, the gap in r²SCAN of a compound with moments on an open d shell can be several times too narrow."]}, "run_times": {"this_property": ["PBEsol+U single point, 4 runs (22 atoms, spin-polarised): from 10 s (25 k-points, light settings) to 89 s (48 k-points) on 4 vCPUs, summing to 2.3 min.", "PBEsol+U single point (22 atoms, 135 k-points, spin-polarised): 46 s on 16 vCPUs (AMD EPYC).", "PBEsol+U search for the lowest filling of the orbitals, 2 runs (22 atoms, 9 k-points, spin-polarised, light settings): 7 to 13 s each on 4 vCPUs (AMD EPYC).", "PBEsol+U relaxation (22 atoms, 48 k-points, spin-polarised, 8 steps): 71 s on 16 vCPUs (AMD EPYC).", "PBEsol+U single point with band energies, 2 runs (22 atoms, 135 k-points, spin-polarised): 26 s (bands at 15 k-points) and 44 s (bands at 90 k-points) on 16 vCPUs (AMD EPYC).", "PBEsol+U DFPT Γ-point phonons, permittivity and Born charges with their ground state (22 atoms, 75 k-points, 144-point k-mesh for the field's response in a reduced basis, spin-polarised): 80 min on 16 vCPUs (Intel Xeon).", "Together these used 22 vCPU-hours."]}}